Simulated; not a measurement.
{"formula": "Zn", "space_group": "P6_3/mmc", "property": "surface energy and work function", "of": {"face": "(0 0 0 1)", "termination": "Zn, with Zn at 2.41 Å beneath it as cut"}, "method": {"name": "r²SCAN on a slab", "program": "dft", "known_error": "In our r²SCAN tests, work functions were 0.2 eV too low on average and up to 0.7 (37 faces of 16 crystals), and five elements' mean surface energies within 21% of measurement; compounds' are untested."}, "notes": ["The surface stress is rough: in our test on one face of a metal, it went from 0.8 to 1.9 N/m with the mesh and the thickness.", "The cut breaks 50.3 Zn–Zn (2.84 Å) bonds per nm², for the two new faces together.", "The slab is bare and stoichiometric. A learned potential (PET-OMat) chose its cut and starting positions, from which r²SCAN relaxed it. A reconstruction may have been missed, and no other thickness was tried."], "caution": "Some of these results are doubtful; see the notes after them.", "values": {"surface_energy_J_per_m2": 0.39, "work_function_eV": 4.11, "tensile_surface_stress_averaged_over_directions_N_per_m": 0.3, "outer_atoms_move_out_from_slab_middle_A": {"Zn": -0.11}}, "measured": ["The measured work function is 4.4 eV, on the (0001) face, by photoemission, on a single crystal (Himpsel et al., Physical Review B, 1980).", "A measured value depends on the face, and on how clean and flat the surface was.", "Measured: surface energy 0.575 J/m² (hcp, single crystal, (0001) face, cleavage).", "Measured: surface energy 0.4 J/m² (single crystal, (0001) face, 298 K, approximate value, cleavage)."], "structure": {"cell": {"a": 2.623, "c": 4.813}, "sites": [["Zn", "2c", "1/3", "2/3", 0.25]], "relaxed_in": "r²SCAN", "starting_structure": "a measured one from the Crystallography Open Database", "slab": {"atoms": 6, "thickness_A": 14.4, "surface_cell": {"a": 2.62, "b": 2.62, "gamma": 120.0}}}, "ground_state": {"method": "r²SCAN", "program": "dft", "energy_above_hull_meV_per_atom": 0, "magnetic_order": "none"}, "notes_on_the_results": {"notes": ["The crystal itself has a stress across the face that comes to 0.8 N/m, so the surface stress may be off by about as much.", "The atoms of so soft a crystal can stay where the learned potential left them, with forces under the limit, so the outer atoms' moves are unsure.", "The remaining notes are on the crystal's structure and ground state.", "Its volume ends 6% smaller than in the measured structure from which it began, which is beyond the usual error."]}, "run_times": {"this_property": ["The learned potential PET-OMat, first guess at the structure, which DFT may not use (2 atoms): 7 s on 4 vCPUs (Intel Xeon).", "The learned potential PET-OMat, screening and relaxations of candidate slabs, 3 runs (at most 112 atoms): from 32 s (1 face) to 1.7 min (12 faces) on 16 vCPUs, summing to 2.8 min.", "r²SCAN relaxation in a fixed cell (6 atoms, 196 k-points, cell with vacuum, 4 steps): 6 s on 4 vCPUs (AMD EPYC).", "r²SCAN relaxation in a fixed cell, 2 runs (cell with vacuum, 6 steps): 18 s (14 atoms, 112 k-points) and 21 s (16 atoms, 98 k-points) on 16 vCPUs (AMD EPYC).", "r²SCAN single point, 4 runs: from 6 s (2 atoms, 6,174 k-points) to 21 s (2 atoms, 6,720 k-points) on 4 vCPUs (AMD EPYC), summing to 49 s.", "r²SCAN single point, 2 runs (cell with vacuum): 11 s (14 atoms, 252 k-points) and 20 s (16 atoms, 210 k-points) on 16 vCPUs (AMD EPYC).", "Together these used 67 vCPU-minutes.", "These runs were for 3 cuts of its faces together."]}}